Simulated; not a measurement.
{"formula": "Ba3ThS7", "space_group": "Imm2", "property": "spin–orbit splittings at the band edges", "method": {"name": "r²SCAN with spin–orbit coupling", "program": "dft", "known_error": "In our tests on 11 semiconductors with no atom heavier than tellurium, r²SCAN's split-off energies were typically 5% under the measured ones (in Carrier and Wei, arXiv:cond-mat/0403409), while its gaps are usually too narrow, and its spin splittings have had only one test against measurement (Sakano et al., arXiv:1205.3005)."}, "notes": ["The bands, and so the gap, were made self-consistent with spin–orbit coupling, with no atom moved.", "Coordinates of k are in the reciprocal axes of the conventional cell.", "The remaining notes are on the crystal's structure and ground state.", "The gap in r²SCAN+rVV10 is typically 20 to 30% too narrow, by our tests."], "structure": {"cell": {"a": 5.598, "b": 12.074, "c": 9.168}, "sites": [["Ba", "2a", 0, 0, 0], ["Ba", "4d", 0, 0.2598, 0.2963], ["Th", "2b", 0, 0.5, 0.9119], ["S", "2a", 0, 0, 0.3519], ["S", "4c", 0.3128, 0, 0.7057], ["S", "4d", 0, 0.2688, 0.9522], ["S", "4d", 0, 0.4131, 0.6132]], "relaxed_in": "r²SCAN+rVV10", "starting_structure": "a calculated one, made by putting other elements into a structure from the Materials Project or the Crystallography Open Database and relaxing it with the learned potential PET-OMat"}, "values": {"r²SCAN_gap_without_the_coupling_eV": 2.12, "r²SCAN_gap_with_the_coupling_eV": 2.12, "valence_top_at": "zone-boundary point k = (0, 1, 0)", "conduction_bottom_at": "zone-boundary point k = (0.5, 0.5, 0)", "valence_spin_splitting_meV": 0, "valence_spin_splitting_coefficient_α_eV_Å": "under 0.05", "conduction_spin_splitting_meV": 0, "conduction_spin_splitting_coefficient_α_eV_Å": "under 0.05"}, "ground_state": {"method": "r²SCAN+rVV10", "program": "dft", "energy_above_hull_meV_per_atom": 0, "magnetic_order": "none"}, "notes_on_the_results": {"notes": ["Without the coupling, neither edge is a threefold level that lies clear of the other bands, so no split-off energy is given.", "Spins at the valence edge: the band's two branches lie within 1 meV of each other. Near the zone-boundary point k = (0, 1, 0) they have no splitting that is linear in k, or one with a coefficient under 0.05 eV Å. The fit gives about 0.026, which is too small to be resolved here.", "Spins at the conduction edge: the band's two branches lie within 1 meV of each other. Near the zone-boundary point k = (0.5, 0.5, 0) they have no splitting that is linear in k, or one with a coefficient under 0.05 eV Å. The fit gives about 0.011, which is too small to be resolved here."]}, "run_times": {"this_property": ["r²SCAN single point, 2 runs (11 atoms): 8 s (32 k-points) and 21 s (135 k-points) on 4 vCPUs (Intel Xeon).", "r²SCAN single point with band energies, 2 runs (11 atoms, 32 k-points): 17 s (bands at 57 k-points) and 23 s (bands at 26 k-points) on 4 vCPUs.", "r²SCAN+SOC single point with band energies (11 atoms, 32 k-points, with a search for the band edges over many further k-points): 20 s on 16 vCPUs (AMD EPYC).", "Together these used 9.9 vCPU-minutes."]}}